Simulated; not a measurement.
{"formula": "Cs2InSn2Br7", "space_group": "I4/mmm", "property": "effective masses", "method": {"name": "r²SCAN+rVV10 without spin–orbit coupling or phonons, as the bare bands' conductivity masses, averaged over each edge's carriers at 300 K", "program": "The DFT code and BoltzTraP2 26.3.1", "known_error": "In our tests against HSE06 with spin–orbit coupling, r²SCAN's mean masses were 8% off for the electrons of 12 semiconductors and 13% off for the holes of nine, which were mostly too light."}, "notes": ["A carrier's mass is the harmonic mean over directions.", "The distance to the next band is the least at one k-point, among the states within 0.1 eV of the edge.", "Spin–orbit coupling on its heavy atoms can change the masses markedly.", "Values are capped at 50 mₑ. A heavier mass is only rough, and the interpolation's noise can make it far too light.", "Coordinates of k are in the reciprocal axes of the conventional cell.", "The remaining notes are on the crystal's structure and ground state.", "The gap of a halide in r²SCAN+rVV10 is typically 25 to 35% too narrow, by our tests.", "With spin–orbit coupling a gap in r²SCAN+rVV10 is usually too narrow, so it needn't be nearer the real one than the gap without."], "structure": {"cell": {"a": 5.728, "c": 28.979}, "sites": [["Cs", "4e", 0, 0, 0.1777], ["In", "2a", 0, 0, 0], ["Sn", "4e", 0, 0, 0.4005], ["Br", "2b", 0, 0, 0.5], ["Br", "4e", 0, 0, 0.2998], ["Br", "8g", 0, 0.5, 0.091]], "relaxed_in": "r²SCAN+rVV10", "starting_structure": "a calculated one from the Alexandria database"}, "values": {"electron_mass_mₑ": 0.27, "electron_masses_by_direction_mₑ": {"in the ab plane": 0.18, "along c": 10}, "electron_density_of_states_mass_mₑ": 0.84, "effective_density_of_conduction_states_at_300_K_per_cm3": 1.9e+19, "conduction_bottom_at": "zone-boundary point k = (0.5, 0.5, 0)", "distance_to_the_next_conduction_band_eV": 0.0, "hole_mass_mₑ": 0.18, "hole_masses_by_direction_mₑ": {"in the ab plane": 0.12, "along c": "over 50"}, "hole_density_of_states_mass_mₑ": 0.48, "effective_density_of_valence_states_at_300_K_per_cm3": 8.5e+18, "valence_top_at": "zone-boundary point k = (0.5, 0.5, 0)", "distance_to_the_next_valence_band_eV": 0.27}, "ground_state": {"method": "r²SCAN+rVV10", "program": "dft", "energy_above_hull_meV_per_atom": 108, "magnetic_order": "none"}, "notes_on_the_results": {"notes": ["Holes, whose edge lies at the zone-boundary point k = (0.5, 0.5, 0): 0.12 mₑ in the ab plane and 11000 along c, with a harmonic mean of 0.18. Their density-of-states mass, with all bands and valleys, is 0.48 mₑ. At the edge's own wavevector, the next band lies 0.28 eV lower. Among the states within 0.1 eV of the edge, that vertical distance falls to about 0.27 eV."]}, "run_times": {"this_property": ["r²SCAN+rVV10 single point with band energies, 2 runs (12 atoms, 25 k-points): 14 s (bands at 1 k-point) and 18 s (bands at 18 k-points) on 4 vCPUs (Intel Xeon).", "r²SCAN+rVV10 single point with band energies, 5 runs (12 atoms, 25 k-points): from 12 s (bands at 77 k-points) to 37 s (bands at 320 k-points) on 16 vCPUs (Intel Xeon), summing to 2.0 min.", "BoltzTraP2, band interpolation and Boltzmann transport (12 atoms, 6 bands, 383 irreducible k-points): 5 s on 4 vCPUs (AMD EPYC).", "Together these used 34 vCPU-minutes."]}}